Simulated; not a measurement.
{"formula": "Y2Ni3ZnSn4", "space_group": "P-4m2", "property": "relaxed structure and formation energy", "method": {"name": "r²SCAN", "program": "dft", "known_error": "On alloys and other crystals with few anions or none in our tests, it missed measured formation enthalpies by 0.05 eV per atom and volumes by 1.5% on average. Its competing phases and elements may have used any of our builds. Put on one zero, their energies agreed within 0.13 meV per atom in nine of ten, but about one magnetic run in fifty ended in another state."}, "notes": ["A learned potential took the relaxation's first steps, and DFT finished it. No distortion of lower symmetry was looked for, except any that an order of spins or orbitals brings, so the crystal may be unstable against one.", "The values with spin–orbit coupling rest on a further run, with no atom moved. All the others leave it out.", "The hull is built from a list of measured and predicted phases of these elements, in the same method. Most of those were relaxed by a learned potential and then loosely by DFT, which in a few left the potential's cell as it was.", "In our tests the cohesive energies of 22 transition metals missed by 0.4 eV per atom on average, and a compound carries its elements' errors in proportion.", "The states at the Fermi level are averaged over about 0.1 eV.", "A label such as Ni1 counts that element's sites, in the structure's order.", "Our list of phases has no other structure of this formula, so none was compared.", "r²SCAN puts grey tin, the reference for Sn, about 0.1 eV per atom too far below white tin, the metal (against the real difference in Mehl et al., arXiv:2010.07168). So a metal's formation energy can be about 0.1 eV too high for each Sn atom, as our fit to measured intermetallics also finds, with a wide scatter. That changes its energy above the hull only where elemental Sn is a competing phase."], "structure": {"cell": {"a": 4.299, "c": 10.597}, "sites": [["Y", "2g", 0, 0.5, 0.2503], ["Ni", "1a", 0, 0, 0], ["Ni", "2g", 0, 0.5, 0.6279], ["Zn", "1b", 0.5, 0.5, 0], ["Sn", "1c", 0.5, 0.5, 0.5], ["Sn", "1d", 0, 0, 0.5], ["Sn", "2g", 0, 0.5, 0.8597]], "relaxed_in": "r²SCAN", "before_relaxation": {"source": "a guess, made by putting other elements into a known structure and scaling its cell", "space_group": "P-4m2", "cell": {"a": 4.365, "c": 10.375}, "sites": [["Y", "2g", 0, 0.5, 0.2552], ["Ni", "1a", 0, 0, 0], ["Ni", "2g", 0, 0.5, 0.6163], ["Zn", "1b", 0.5, 0.5, 0], ["Sn", "1c", 0.5, 0.5, 0.5], ["Sn", "1d", 0, 0, 0.5], ["Sn", "2g", 0, 0.5, 0.8608]]}}, "values": {"formation_energy_eV_per_atom": -0.478, "energy_above_hull_meV_per_atom": 53, "cohesive_energy_eV_per_atom": 4.15, "band_gap_eV": 0.0, "states_at_fermi_level_per_eV_per_atom": 0.36, "unenhanced_sommerfeld_coefficient_mJ_per_K2_per_mol_of_atoms": 0.84, "density_g_per_cm3": 7.58, "volume_Å3_per_atom": 19.58, "magnetic_order": "none", "formation_energy_with_spin_orbit_eV_per_atom": -0.477, "band_gap_with_spin_orbit_eV": 0.0, "states_at_fermi_level_with_spin_orbit_per_eV_per_atom": 0.36, "dimensions_of_bonding": 3, "is_polar": false, "nearest_neighbours_Å": {"Ni–Sn": 2.46, "Zn–Sn": 2.61, "Y–Sn": 3.26}, "neighbours": {"Y": "8 Sn (4 at 3.26 and 4 at 3.41 Å), 6 Ni (4 at 3.30 and 2 at 3.41 Å) and 2 Zn at 3.41 Å", "Ni1": "4 Sn at 2.61 Å, 4 Zn at 3.04 Å and 4 Y at 3.41 Å", "Ni2": "5 Sn (1 at 2.46 and 4 at 2.54 Å) and 4 Y at 3.30 Å", "Zn": "4 Sn at 2.61 Å, 4 Ni at 3.04 Å and 4 Y at 3.41 Å", "Sn1 and Sn2": "4 Ni at 2.54 Å, 4 Sn at 3.04 Å and 4 Y at 3.41 Å [distorted cuboctahedron]", "Sn3": "3 Ni (1 at 2.46 and 2 at 2.61 Å), 2 Zn at 2.61 Å and 4 Y at 3.26 Å"}, "lowest_mixture_of_other_formulas": [{"formula": "YNiSn2", "space_group": "Pnma", "share_of_atoms": 0.8, "formation_energy_eV_per_atom": -0.6, "structure_is_from": "the Materials Project"}, {"formula": "NiZn", "space_group": "P4/mmm", "share_of_atoms": 0.2, "formation_energy_eV_per_atom": -0.254, "structure_is_from": "the Materials Project"}], "energy_above_that_mixture_meV_per_atom": 53}, "notes_on_the_results": {"notes": ["The formation energy is relative to hcp Y (ferromagnetic in r²SCAN, unlike the real metal; the moments lower that metal by about 40 meV per Y atom), ferromagnetic fcc Ni, hcp Zn and grey Sn.", "No lower state came from starting with parallel or opposed spins."]}, "run_times": {"relaxation_and_ground_state": ["The learned potential PET-OMat, first guess at the structure, which DFT may not use (10 atoms): 8 s on 4 vCPUs (Intel Xeon).", "r²SCAN single point, 9 runs (10 atoms): from 10 s (196 k-points, light settings) to 28 s (192 k-points, spin-polarised, light settings) on 4 vCPUs (AMD EPYC), summing to 2.4 min.", "r²SCAN single point, 3 runs (20 atoms, spin-polarised, light settings): from 21 s (100 k-points) to 29 s (128 k-points) on 16 vCPUs (AMD EPYC), summing to 73 s.", "r²SCAN relaxation (10 atoms, 196 k-points, 5 steps): 33 s on 4 vCPUs (AMD EPYC).", "r²SCAN single point with band energies (10 atoms, 256 k-points, bands at 115 k-points): 16 s on 16 vCPUs (AMD EPYC).", "r²SCAN single point with density of states (10 atoms, 147 k-points, 1,176-point k-mesh for the density of states): 12 s on 16 vCPUs (AMD EPYC).", "r²SCAN+SOC single point with density of states (10 atoms, 147 k-points, 1,176-point k-mesh for the density of states): 37 s on 16 vCPUs (AMD EPYC).", "Together these used 49 vCPU-minutes."]}}